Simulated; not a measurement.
{"formula": "Cs4H2S", "space_group": "I-42d", "property": "band gap", "method": {"name": "HSE06, without phonons or spin–orbit coupling, but for the values that name the coupling", "program": "dft", "known_error": "In our tests on 150 semiconductors to which it gave 1 to 4 eV, HSE06 missed the measured gap by 0.3 eV on average, and was up to about 1 eV too narrow in ionic ones."}, "notes": ["HSE06's band edges were sought on its k-mesh, at points where the ground state's bands lie at or near their edges, and where its own levels pointed to a narrower gap. So a place that symmetry doesn't fix is usually taken from those bands, and is only rough.", "Coordinates of k are in the reciprocal axes of the conventional cell."], "caution": "The crystal's structure or ground state is in some doubt; see the notes after the results.", "values": {"band_gap_eV": 3.61, "gap_type": "indirect", "valence_top_at": "Γ", "conduction_bottom_at": "near k = (0, 0, 0.67)", "least_direct_gap_eV": 3.77, "least_direct_gap_at": "near k = (0.03, 0, 0.65)", "band_gap_with_spin_orbit_eV": 3.61}, "structure": {"cell": {"a": 9.99, "c": 9.739}, "sites": [["Cs", "16e", 0.0636, 0.1793, 0.3109], ["H", "8d", 0.3784, 0.25, 0.125], ["S", "4a", 0, 0, 0]], "relaxed_in": "r²SCAN+rVV10", "starting_structure": "a calculated one from the Alexandria database"}, "ground_state": {"method": "r²SCAN+rVV10", "program": "dft", "energy_above_hull_meV_per_atom": 26, "band_gap_eV": 3.0, "magnetic_order": "none"}, "notes_on_the_results": {"notes": ["Spin–orbit coupling doesn't change the gap in r²SCAN on this structure, and so is taken not to change HSE06's.", "The remaining notes are on the crystal's structure and ground state.", "The crystal's relaxation moved far from the starting structure."]}, "run_times": {"this_property": ["HSE06 single point with band energies (14 atoms, 3×3×3 k-mesh, bands at 6 k-points): 20 s on 16 vCPUs (AMD EPYC).", "r²SCAN single point, 2 runs (14 atoms): 7 s (3×3×3 k-mesh) and 34 s (5×5×5 k-mesh) on 4 vCPUs.", "r²SCAN single point with band energies, 2 runs (14 atoms, 3×3×3 k-mesh): 16 s (bands at 50 k-points) and 19 s (bands at 38 k-points) on 16 vCPUs (Intel Xeon).", "r²SCAN single point with band energies (14 atoms, 3×3×3 k-mesh, bands at 16 k-points): 12 s on 4 vCPUs (AMD EPYC).", "r²SCAN+SOC single point with band energies (14 atoms, 3×3×3 k-mesh, with a search for the band edges over many further k-points): 63 s on 16 vCPUs (Intel Xeon).", "Together these used 35 vCPU-minutes.", "Of these, the runs added for a study of the band edges with spin–orbit coupling (methods run: r²SCAN, r²SCAN+SOC) used 30 vCPU-minutes.", "A calculation may also rest on runs that weren't added for it."]}}